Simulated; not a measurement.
{"step": "CH3C(C)CHC(C)CH2* → CH3C(C)CH* + CH2CC*", "face": "Ru(10-15)", "about": "Part of a network of reactions for the thermal atomic layer deposition of Ru on itself. The slab was cut from the crystal at rev-vdW-DF2's lattice (a = 2.711, c = 4.276 Å), and is 7.2 Å thick, with its lowest 50% of atoms held. It has narrow (0001) terraces, between steps of both close-packed sorts. In rev-vdW-DF2's tests of this slab with Cl, CO and an adatom, a finer k-mesh than the energies' moved an energy of adsorption by up to 0.01 eV (0.6%), a wider cell (where the site was the same) by 0.01 eV (0.6%), and more held layers by 0.13 eV (7.0%), where the percentages are of those energies' mean size.", "method": "Plane-wave PAW DFT in our DFT code. rev-vdW-DF2 made the structures and vibrations, from starts that learned potentials proposed, and r²SCAN+rVV10, optB88-vdW and RPBE are single points on those structures. optB88-vdW is close kin to rev-vdW-DF2, so their agreement shows little, and RPBE has no dispersion, so it binds large fragments too weakly. A star marks what is adsorbed. Each fragment is alone in its cell on a clean face, where a film that grows is crowded and rough. Energies are electronic, with no zero-point energy unless they say so. The slab is Ru80, with its lowest 40 atoms held, in a cell of 1.35 nm² by 22.5 Å, with a dipole correction. Its k-mesh is 2×2 shifted for structures and 3×3 for energies, which are extrapolated from a Gaussian smearing of 0.2 eV. Each energy had a search for lower electronic states. rev-vdW-DF2's also tested for a magnet, and the other methods have spin only where it found one. Wavenumbers are with the slab held still, so by the reduced mass the stretch of a bond to one of its atoms is too low, by up to about half where that atom is much the lighter. Reactants and products are each at their lowest found, and apart, from runs that aren't among those timed here. Atoms count as bonded within 1.22 times the sum of their covalent radii plus 0.1 Å, and hollows of different stacking aren't told apart.", "search": "The learned potential PET-MAD began 18 scans and 40 guesses with the bonds half made, and refined the lowest, which it also tried at 24 other places. Another learned potential climbed from 32 copies of the lowest tops. DFT tried 1 of the lowest paths, and a lower one may exist. Moves between sites and conformers are taken to be faster than the step. One calculator jumped between all these structures, which is the likely cause of any warning on its trajectory's energy.", "known_errors": ["Against 15 barriers of small molecules on Ru, Rh, Ir and NiAl, derived from measurements (three are those of functionals that match molecular beams, one of them RPBE), the mean absolute error was 0.41 eV (46% of the mean size) in rev-vdW-DF2, 0.50 (55%) in r²SCAN+rVV10, 0.35 (39%) in optB88-vdW and 0.16 (18%) in RPBE. On average rev-vdW-DF2 put the 7 from the gas 0.56 eV (77%) too low, the 5 splittings on the surface 0.29 eV (31%) too low and the 3 recombinations 0.28 eV (22%) too high. In rev-vdW-DF2, 29 differences between them of over 0.2 eV (0.87 on average) were 58% off, and 86% had the right sign. So rev-vdW-DF2 missed our pass mark (0.2 eV and 25%, with differences under 50% off and 85% right in sign). RPBE met it. Trends between faces are barely tested. No measured case had a halogen, a precursor or a large ligand, or was on Mo or a silicide.", "A random 162 steps were searched again on PET-MAD alone, about three times as hard and from another seed. In rev-vdW-DF2 its top was over 0.1 eV lower (about 14% of a typical barrier) in 24, and that much higher in 11. Only 10 of the lower ones were converged saddles that lead to the products, and those were at most 0.5 eV lower.", "As a test of the program alone, VASP made r²SCAN+rVV10 single points on the same structures for 1099 steps of smaller fragments without spin. Its barriers differed from our DFT code's by a mean 0.004 eV (0.6% of their mean size), and by at most 0.03."], "outcome": "The top is a saddle that was converged on DFT's forces, with a negative curvature along its mode. DFT relaxations from its two sides gave the structures before and after it. Those could stop at 0.05 eV/Å, so either may be a shelf and no true minimum.", "top_above_the_reactants_eV": {"rev-vdW-DF2": 1.2, "r²SCAN+rVV10": 1.31, "optB88-vdW": 1.14, "RPBE": 1.06, "range": "0.25 eV, 21% of their mean size (0.17 eV without RPBE)"}, "reaction_energy_eV": {"rev-vdW-DF2": 0.24, "r²SCAN+rVV10": 0.21, "optB88-vdW": 0.19, "RPBE": 0.02, "range": "0.22 eV, 133% of their mean size (0.05 eV without RPBE)", "signs": "too near zero to tell"}, "rates": {"about": "By transition-state theory, at kT/h over the highest in free energy of the top and the two sides, with no tunnelling, diffusion or count of equivalent paths. Where two fragments meet, a constant is per site, and is to be multiplied by both coverages. The adsorbate's atoms vibrate harmonically on a rigid slab, with imaginary modes and those under 50 cm⁻¹ raised to that, which understates the entropy of what is loosely bound.", "°C": [200, 300, 400], "forward": {"rev-vdW-DF2_zero_point_change_to_the_top_eV": -0.05, "rev-vdW-DF2_prefactor_over_the_top_at_300_°C_per_s": "2.2e+13", "log10_rate_constant_per_s": {"rev-vdW-DF2": [1.1, 3.3, 4.9], "r²SCAN+rVV10": [-0.1, 2.3, 4.0], "optB88-vdW": [1.6, 3.8, 5.3], "RPBE": [2.5, 4.5, 5.9], "range": [2.6, 2.2, 1.9], "range_without_RPBE": [1.7, 1.5, 1.3]}}, "backward": {"rev-vdW-DF2_zero_point_change_to_the_top_eV": 0.0, "rev-vdW-DF2_prefactor_over_the_top_at_300_°C_per_s": "3.7e+12", "log10_rate_constant_per_s": {"rev-vdW-DF2": [2.4, 4.2, 5.4], "r²SCAN+rVV10": [0.8, 2.9, 4.3], "optB88-vdW": [2.3, 4.1, 5.4], "RPBE": [1.5, 3.4, 4.8], "range": [1.6, 1.3, 1.1], "range_without_RPBE": [1.6, 1.3, 1.1]}}}, "in_rev-vdW-DF2": {"apart": {"CH3C(C)CHC(C)CH2*": "C to 3 Ru (×2); C to 2 Ru (×2); C to 1 Ru (×2); H to 1 Ru", "CH3C(C)CH*": "C to 3 Ru; C to 2 Ru", "CH2CC*": "C to 3 Ru; C to 2 Ru; C to 1 Ru"}, "along_the_path": {"before": {"eV_against_the_top_on_the_structures_mesh": -1.14, "parting_C2–C6_Å": 1.46, "bonded": "C to 3 Ru (×2); C to 2 Ru; C to 1 Ru (×2)"}, "top": {"eV_against_the_top_on_the_structures_mesh": 0.0, "parting_C2–C6_Å": 2.06, "bonded": "C to 3 Ru (×2); C to 2 Ru; C to 1 Ru (×2)"}, "after": {"eV_against_the_top_on_the_structures_mesh": -0.64, "parting_C2–C6_Å": 2.92, "bonded": "C to 3 Ru (×2); C to 2 Ru (×2); C to 1 Ru"}}, "at_the_top": {"bonds_to_the_slab_Å": {"C1–Ru(s)": [2.04, 2.05, 2.06], "C2–Ru(s)": [2.23, 2.29], "C3–Ru(s)": [2.17], "C6–Ru(s)": [2.0], "C9–Ru(s)": [2.02, 2.02, 2.07]}, "own_bonds_Å": {"C1–C2": 1.43, "C2–C3": 1.44, "C6–C8": 1.42, "C8–C9": 1.45, "C8–C10": 1.51}, "bader_charge_e": -1.35, "bader_charges_e": {"C1": -0.46, "C2": -0.2, "C3": -0.14, "C6": -0.22, "C8": -0.05, "C9": -0.48, "C10": 0.03}, "work_function_eV": {"clean": 4.87, "with_it": 4.46}, "d_band_centre_of_the_bonded_atoms_when_clean_eV": -1.47, "largest_move_of_a_slab_atom_Å": 0.15, "wavenumbers_cm-1": "404i 103 155 170 198 256 299 327 358 374 380 412 492 530 551 559 633 647 790 855 889 957 978 989 1028 1068 1262 1272 1292 1343 1399 1419 1422 2925 2984 2989 3013 3016 3075", "structure_Å": "C1 0.00 0.00 -0.01; C2 1.10 0.06 0.90; C3 1.44 1.13 1.80; H4 0.65 1.83 2.07; H5 2.19 0.95 2.57; C6 1.79 -1.78 1.51; H7 2.13 -1.59 2.53; C8 0.90 -2.85 1.24; C9 0.20 -2.83 -0.02; C10 0.43 -3.78 2.34; H11 1.22 -3.95 3.09; H12 0.11 -4.75 1.92; H13 -0.44 -3.33 2.86; Ru(s) 0.14 1.42 -1.48; Ru(s) 0.43 -1.36 -1.47; Ru(s) -1.96 -0.19 -0.61; Ru(s) 2.44 1.65 -0.06; Ru(s) 2.74 -1.06 -0.11; Ru(s) 0.72 -4.07 -1.52; Ru(s) -1.72 -2.94 -0.64"}}, "run_times": ["a search for a fragment's poses with the learned potential PET-MAD (93 atoms): 752 s on 16 vCPUs (Intel Xeon).", "a search for a step's saddles with the learned potential PET-MAD (93 atoms): 680 s on 16 vCPUs (AMD EPYC).", "rev-vdW-DF2 search for a saddle and its ends in our DFT code, with the learned potential PET-MAD choosing the steps (93 atoms): 401 s on 16 vCPUs (AMD EPYC).", "rev-vdW-DF2 relaxation of a slab in our DFT code (80 atoms): 45 s on 16 vCPUs (AMD EPYC).", "rev-vdW-DF2 single point on a slab in our DFT code, with a search for lower electronic states, 3 runs (80 to 93 atoms): 29 to 618 s each on 16 vCPUs (AMD EPYC, Intel Xeon).", "r²SCAN+rVV10 single point on a slab in our DFT code, with a search for lower electronic states, 2 runs (80 to 93 atoms): 156 to 664 s each on 16 vCPUs (AMD EPYC, Intel Xeon).", "optB88-vdW single point on a slab in our DFT code, with a search for lower electronic states, 2 runs (80 to 93 atoms): 54 to 97 s each on 16 vCPUs (AMD EPYC, Intel Xeon).", "RPBE single point on a slab in our DFT code, with a search for lower electronic states, 2 runs (80 to 93 atoms): 37 to 192 s each on 16 vCPUs (AMD EPYC, Intel Xeon).", "searches for saddles and their ends with a learned potential, and not DFT (93 atoms): 22 s on one shared H100.", "rev-vdW-DF2 force constants of an adsorbate by finite differences in our DFT code, 3 runs (93 atoms): 781 to 1,420 s each on 16 vCPUs (Intel Xeon)."]}